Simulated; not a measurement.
{"formula": "Cs3Ag2NpBr9", "space_group": "P-3m1", "property": "Mössbauer parameters", "of": {"nucleus": "237Np"}, "method": {"name": "r²SCAN", "program": "dft", "known_error": "In our tests its isomer shifts missed 6 measured ones by 6 mm/s on average, of a range of 92."}, "notes": ["The parameters are for atoms at rest. They are calculated with harder PAW data than usual. Velocities are for the γ ray of 59.54 keV. They are calculated without the U, on the structure and in the magnetic order that r²SCAN+U gave. The coupling is eQVzz, for the ground level's tabulated quadrupole moment Q of +3886 mb (Stone, IAEA, INDC(NDS)-0833, 2021).", "The isomer shift is against NpAl₂, from the density at the nucleus by a straight line that is fitted to the measured shifts of 6 sites. So few sites, of which only one is in a metal, make the known error itself unsure. The one of Np(VI) was missed by 16 mm/s when it was left out of the fit. We haven't compared this nucleus's calculated couplings with measured ones.", "Spin–orbit coupling is left out, which can move the gradients at and beside Np. In our tests it moved some heavy elements' by next to nothing, and Bi's in Bi₂Se₃ by over half.", "The gradients are those of the magnetic state, whose order, uneven filling of the orbitals or slight distortion can give a site a gradient or an asymmetry that the structure's symmetry forbids.", "The remaining notes are on the crystal's structure and ground state.", "The ground state's moments on neptunium are the spins alone, without the orbital moments that spin–orbit coupling brings. The real moments on neptunium, and their order, may be quite different, or they may vanish.", "With spin–orbit coupling a gap in r²SCAN+U is usually too narrow, so it needn't be nearer the real one than the gap without.", "r²SCAN+U can choose the wrong magnetic order, or give one to a crystal that really has none."], "caution": "The crystal's structure or ground state is in some doubt; see the notes after the results.", "structure": {"cell": {"a": 7.98, "c": 9.837}, "sites": [["Cs", "1a", 0, 0, 0], ["Cs", "2d", "1/3", "2/3", 0.2929], ["Ag", "2d", "1/3", "2/3", 0.8539], ["Np", "1b", 0, 0, 0.5], ["Br", "3e", 0.5, 0, 0], ["Br", "6i", 0.1649, 0.8351, 0.6617]], "relaxed_in": "r²SCAN+U (U = 1 eV on Np)", "starting_structure": "a calculated one from the Alexandria database"}, "values": {"sites": {"Np": {"isomer_shift_mm_per_s": 2, "quadrupole_coupling_mm_per_s": null}}}, "ground_state": {"method": "r²SCAN+U", "program": "dft", "energy_above_hull_meV_per_atom": 25, "magnetic_order": "antiferromagnetic"}, "notes_on_the_results": {"notes": ["At Np the calculation gives a quadrupole coupling eQVzz of +3.61 mm/s, from Vzz = +1.84 along c and η = 0.09, with Vzz in 10²¹ V/m².", "No quadrupole coupling is given as a value, since the f shell may be partly filled, and this calculation can't be relied on for which of its orbitals are filled.", "No hyperfine field is given, since at Np it usually comes mostly from the 5f electrons' orbital moment, which needs spin–orbit coupling.", "The remaining notes are on the crystal's structure and ground state.", "The electrons with a U may settle in several states, and this is the lowest that a search found in this cell.", "The ground state's band edges weren't searched for again with spin–orbit coupling, so its gap with that may be too wide."]}, "run_times": {"this_property": ["r²SCAN single point, 2 runs (30 atoms, spin-polarised): 52 s (12 k-points) and 3.3 min (45 k-points) on 16 vCPUs.", "r²SCAN single point with electric field gradients (30 atoms, 45 k-points, spin-polarised, 800 eV cutoff): 5.6 min on 32 vCPUs (Intel Xeon).", "Together these used 4.1 vCPU-hours."]}}